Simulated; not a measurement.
{"formula": "K3Ti(O2)2F3", "space_group": "Cmcm", "property": "effective masses", "method": {"name": "r²SCAN without spin–orbit coupling or phonons, as the bare bands' conductivity masses, averaged over each edge's carriers at 300 K", "program": "The DFT code and BoltzTraP2 26.3.1"}, "notes": ["A carrier's mass is the harmonic mean over directions.", "The distance to the next band is the least at one k-point, among the states within 0.1 eV of the edge.", "A density-of-states mass gives the effective density of states at 300 K, and can lie under the conductivity mass where a band isn't parabolic.", "Coordinates of k are in the reciprocal axes of the conventional cell.", "The remaining notes are on the crystal's structure and ground state.", "In a wide-gap oxide of Ti, V, Nb, Ta, Mo or W, the gap in r²SCAN is typically 0 to 15% below the measured edge of absorption, by our tests."], "caution": "Some of these results are doubtful; see the notes after them.", "structure": {"cell": {"a": 9.348, "b": 8.199, "c": 8.837}, "sites": [["K", "4c", 0, 0.2018, 0.25], ["K", "8e", 0.2983, 0, 0], ["Ti", "4c", 0, 0.7608, 0.25], ["O", "8g", 0.1445, 0.9246, 0.25], ["O", "8g", 0.2111, 0.7627, 0.25], ["F", "4c", 0, 0.5191, 0.25], ["F", "8f", 0, 0.2613, 0.5319]], "relaxed_in": "r²SCAN", "starting_structure": "a measured one from the Crystallography Open Database"}, "values": {"electron_mass_mₑ": 11, "electron_masses_by_direction_mₑ": {"along c": 8.8, "along a": 9.4, "along b": 22}, "electron_density_of_states_mass_mₑ": 7.9, "effective_density_of_conduction_states_at_300_K_per_cm3": 5.5e+20, "conduction_bottom_at": "zone-boundary point k = (1, 0, 0)", "distance_to_the_next_conduction_band_eV": 0.0, "hole_mass_mₑ": 12, "hole_masses_by_direction_mₑ": {"along b": 7.8, "along a": 11, "along c": 31}, "hole_density_of_states_mass_mₑ": 11, "effective_density_of_valence_states_at_300_K_per_cm3": 8.6e+20, "valence_top_at": "zone-boundary point k = (1, 0, 0)", "distance_to_the_next_valence_band_eV": 0.0}, "ground_state": {"method": "r²SCAN", "program": "dft", "energy_above_hull_meV_per_atom": 68, "magnetic_order": "none"}, "notes_on_the_results": {"notes": ["The remaining notes are on the crystal's structure and ground state.", "The crystal's relaxation began in space group Cmc2_1 with 22 atoms in the primitive cell, and ended within 0.03 Å of the higher symmetry of space group Cmcm."], "on_the_method": {"known_error": "We have no test on bands as narrow as its electrons' and holes', whose masses depend strongly on the functional, and whose real carriers often hop as small polarons."}}, "run_times": {"this_property": ["r²SCAN single point with band energies, 4 runs (22 atoms, 32 k-points): from 13 s (bands at 36 k-points) to 35 s (bands at 320 k-points) on 16 vCPUs (AMD EPYC), summing to 97 s.", "BoltzTraP2, band interpolation and Boltzmann transport (22 atoms, 8 bands, 127 irreducible k-points): 3 s on 4 vCPUs (Intel Xeon).", "Together these used 26 vCPU-minutes."]}}